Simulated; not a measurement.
{"formula": "KIn2CrCl6", "space_group": "P2_1/c", "property": "refractive index and optical absorption", "method": {"name": "r²SCAN+U+rVV10 by independent particles, moved to HSE06's gap, without excitons, local fields, phonons or spin–orbit coupling", "program": "dft", "known_error": "We have no test on magnets, and in our tests on 54 other crystals with direct gaps over 1.2 eV, it missed the refractive index measured below the gap by 3% on average."}, "notes": ["In a magnet one shift for all transitions is crude, and those within an ion's own shell, which colour many such crystals, are missing.", "Spin–orbit coupling, which is left out, may change the gap and this spectrum.", "The onsets share the error of HSE06's gap. In our tests on 44 magnetic insulators of 3d metals, HSE06 missed the measured gap, mostly an edge of absorption, by 0.7 eV on average, and was usually too wide.", "Coordinates of k are in the reciprocal axes of the conventional cell.", "The remaining notes are on the crystal's structure and ground state.", "In our tests on five chlorides and bromides, the gap in r²SCAN with a U was up to 1.5 eV too narrow.", "r²SCAN+U+rVV10 can choose the wrong magnetic order, or give one to a crystal that really has none."], "values": {"refractive_index_at_long_wavelengths": 2.01, "electronic_permittivity": 4.04, "refractive_index_at_589_nm": 2.13, "refractive_index_at_589_nm_by_polarisation": {"at 15° from a": 2.09, "at 14° from c": 2.12, "along b": 2.19}, "birefringence_at_long_wavelengths": 0.031, "birefringence_at_589_nm": 0.102, "abbe_number": null, "onset_of_direct_absorption_at_1_per_μm_eV": 2.46, "onset_above_band_gap_eV": 0.13, "onset_of_direct_absorption_at_10_per_μm_eV": 3.96, "direct_absorption_at_589_nm_per_μm": 0, "efficiency_of_an_ideal_solar_cell_0.5_μm_thick_by_direct_absorption_percent": 11.5}, "structure": {"cell": {"a": 6.607, "b": 8.107, "c": 11.698, "beta": 119.75}, "sites": [["K", "2a", 0, 0, 0], ["In", "4e", 0.198, 0.073, 0.7389], ["Cr", "2d", 0.5, 0, 0.5], ["Cl", "4e", 0.1764, 0.1501, 0.4802], ["Cl", "4e", 0.2771, 0.7447, 0.9315], ["Cl", "4e", 0.3883, 0.0637, 0.2794]], "relaxed_in": "r²SCAN+U+rVV10 (U = 1 eV on Cr)", "starting_structure": "a calculated one from the Alexandria database"}, "ground_state": {"method": "r²SCAN+U+rVV10", "program": "dft", "energy_above_hull_meV_per_atom": 52, "magnetic_order": "ferromagnetic"}, "notes_on_the_results": {"notes": ["Every transition is moved up by 0.82 eV, which makes the least direct gap 2.43 eV, as in HSE06. The band gap in HSE06 is 2.33 eV, and without phonons nothing is absorbed between the two.", "The transition across r²SCAN+U+rVV10's least direct gap, at a point near k = (0.25, 0.2, −0.18), is weak: its Kane energy 2|p|²/m is 0.05 eV, as a mean over polarisations. The first transition at that point whose mean Kane energy is 1 eV or more lies 2.31 eV higher.", "Some polarisation reaches 1 per μm at 2.44 eV, and at 2.56 eV all of them do, a spread of 0.11 eV. The first polarisation lies perpendicular to the ab plane and the last at 11° from a, 79° apart.", "Up to 9 eV, the mean ε₂, smoothed by 0.1 eV, has peaks of 1.3 at 2.7 eV, 2.0 at 4.2 eV, 6.9 at 6.3 eV and 3.7 at 7.6 eV.", "The mean index rises by 0.2791 from 656 to 486 nm, for an Abbe number of 4.1, which doesn't count, since the crystal absorbs at or near those wavelengths.", "The mean indices, the absorption, its onsets and the efficiency are from n and k averaged over the three principal polarisations, whose permittivities are the eigenvalues of the complex tensor. The electronic permittivity is the mean of those eigenvalues in the static limit, and so needn't be the mean index squared.", "Sunlight (AM1.5G) offers 8.5 mA/cm² above the band gap of 2.33 eV, of which a film 500 nm thick on a mirror, with no reflection at its front, absorbs 6.2 by direct transitions. With only the radiative loss of a perfect absorber with that gap, a film's efficiency would be 11.5%."]}, "run_times": {"this_property": ["HSE06 single point with band energies (20 atoms, 18 k-points, bands at 9 k-points, spin-polarised): 1.8 min on 16 vCPUs (Intel Xeon).", "r²SCAN+U+rVV10 single point with independent-particle optics (20 atoms, 128 k-points, 201 bands, k·p interpolation between the k-points, spin-polarised): 2.8 min on 16 vCPUs (Intel Xeon).", "r²SCAN+U+rVV10 single point with independent-particle optics (20 atoms, 128 k-points, 1 k-point for the optics, 46 empty bands, spin-polarised): 3.1 min on 16 vCPUs (Intel Xeon).", "Together these used 2.1 vCPU-hours."]}}